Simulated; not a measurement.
{"title": "Diffusion of V through OsAl, by Al vacancies", "series": ["Guests in OsAl, on the Al site", "V in intermetallic compounds, on a host atom's site"], "method": "Plane-wave PAW DFT in our DFT code, in a neutral periodic cell of the ideal crystal, of fixed size, at 0 K, with no zero-point energy or spin–orbit coupling. The learned potentials PET-MAD-S 1.6 and PET-OMat-S 1.0 proposed starting structures, and give none of the values. r²SCAN relaxed them with quicker settings: a 2×2×2 k-mesh, a smearing of 0.2 eV, coarser grids, larger cores for a host's late metals, and plane waves that fade out around 390 eV. r²SCAN's energies are single points at those structures, on a 5×5×5 mesh (interpolated from a coarser one) with that cutoff at 570 eV and a search for lower electronic and magnetic states, and are extrapolated from a smearing of 0.1 eV to none. PBEsol, RPBE and optB86b-vdW gave single points on the coarse mesh, with spin only where r²SCAN has moments and with those structures stretched to each one's own lattice, and take r²SCAN's correction for the mesh.", "search": "As the barrier was high, each potential led a search of its own. In the one that is kept, the potential found 13 forms and tried 56 paths between them. Over both, r²SCAN made 39 relaxations, screened the saddles that could matter by single points, and made 10 climbing-image elastic bands, from bent starts. No saddle's vibrations were calculated. The search allows one vacancy, within 5.4 Å of the guest, and at most one host atom on a wrong site, so it leaves out clusters of vacancies. This is diffusion through the perfect lattice, while in a real film grain boundaries are often much faster.", "definitions": "The migration barrier is the highest saddle of the lowest path found on which the guest can travel without end, over the defect's lowest form. The pair has to travel as a whole, so the vacancy must also get round the guest, or leave it and come back. A binding energy is positive where the two attract. The activation energies are the highest saddle over the lone guest on its site, with and without the cost of making the vacancy, and hold at low temperature while few guests are paired. But where a vacancy costs less than the binding energy, most guests on these sites are paired in equilibrium, so the one with equilibrium vacancies counts from the pair, and equals the migration barrier. Clusters aren't allowed for. A guest that prefers another sort of site has to pay that difference too. A removed host atom goes to a reservoir at either of two limits. Each is where the host meets that pure element (hexagonal close-packed Os; face-centred cubic Al) or, if that comes first, where the other element's vacancies cost nothing. Each method has its own limits, which are named as in r²SCAN. These are outer bounds, which ignore antisites, the host's other compounds and any that the guest would form. A relaxation volume is by how much the defect would swell a free crystal, and directions are on the conventional cell's three axes.", "known_errors": "Against measurements, the main method's activation energies with equilibrium vacancies, taken at a pure element's chemical potential or midway between the two and not at these records' narrower limits, were 51% off on average (2.25 eV, and at worst 101% too high, for Mo in MoSi₂) for 10 cases in TiC, ZrC, NbC, NiAl, MoSi₂, TiSi₂, CoSi₂ and TiN, and 9 were too high. That misses our mark for the values. The other functionals erred alike. The cell's size and the search's limits explain a part. The rest, which wasn't tested, is probably that real samples are off stoichiometry, and diffuse by clusters of defects or along boundaries. So diffusion in a real film may be many decades faster. The barrier wasn't checked apart from the other terms. In tests, a final mesh 1.6 times as dense moved 9 barriers by 0.01 eV on average (0.4% of their size, and 0.03 eV at most), and 21 vacancies' formation energies by 0.03 eV on average (1.4% of their size, and 0.13 eV at most). Cells of twice the size moved 14 barriers by 0.09 eV on average (3.0% of their size, and 0.39 eV at most), and 12 vacancies' formation energies by 0.07 eV on average (2.3% of their size, and 0.29 eV at most). VASP in our DFT code's place moved 7 barriers by 0.01 eV on average (0.3% of their size, and 0.02 eV at most), and 4 vacancies' formation energies by 0.01 eV on average (0.3% of their size, and 0.02 eV at most). The search can miss a lower path or form. Of 53 routes that a test searched again, twice as hard and with other potentials, 4 ended with a saddle or a resting form over 0.1 eV lower, and 2 with one that much higher, by up to 23% of the barrier. Binding energies are less sure in proportion. The denser mesh moved 7 of them by 0.03 eV on average (9% of their size, and 0.06 eV at most), and the larger cells moved 10 by 0.04 eV (10%, and 0.14 eV at most).", "doubts": ["Some of these results are doubtful; see the notes after them."], "host": {"name": "OsAl", "structure": "CsCl type", "space_group": "Pm-3m (221)", "r²SCAN lattice constants, Å": [2.998, 2.998, 2.998], "r²SCAN bulk modulus, GPa": 253, "supercell": "108 sites, at least 12.72 Å from their images", "formation energy, eV per atom": {"r²SCAN": -0.44, "PBEsol": -0.35, "RPBE": -0.36, "optB86b-vdW": -0.37}, "r²SCAN mean Bader charges, e": {"Os": -2.29, "Al": 2.29}, "r²SCAN chemical potentials, in eV from the pure elements'": {"Os-rich": {"Os": 0.0, "Al": -0.89}, "Al-rich": {"Os": -0.89, "Al": 0.0}}}, "values": {"migration barrier, eV": {"r²SCAN": 4.9, "PBEsol": 4.63, "RPBE": 4.34, "optB86b-vdW": 4.42}, "vacancy's formation energy, eV": {"against pure Al": {"r²SCAN": 3.09, "PBEsol": 3.01, "RPBE": 2.78, "optB86b-vdW": 2.98}, "Os-rich": {"r²SCAN": 2.2, "PBEsol": 2.31, "RPBE": 2.06, "optB86b-vdW": 2.25}, "Al-rich": {"r²SCAN": 3.09, "PBEsol": 3.01, "RPBE": 2.78, "optB86b-vdW": 2.98}}, "activation energy with equilibrium vacancies, eV": {"Os-rich": {"r²SCAN": 7.12, "PBEsol": 6.95, "RPBE": 6.4, "optB86b-vdW": 6.68}, "Al-rich": {"r²SCAN": 8.01, "PBEsol": 7.66, "RPBE": 7.13, "optB86b-vdW": 7.41}}, "the lone vacancy": "It rebuilds itself, which gains 1.41 eV in r²SCAN with the quicker settings. Empty or shared site: Os. An atom of Os stands on a site of Al.", "binding energy of the lowest pair, eV": {"r²SCAN": -0.02, "PBEsol": -0.02, "RPBE": -0.01, "optB86b-vdW": -0.01}, "activation energy at a fixed concentration of vacancies, eV": {"r²SCAN": 4.92, "PBEsol": 4.65, "RPBE": 4.35, "optB86b-vdW": 4.43}, "the path's highest hop that moves the guest": {"in which": "the guest moves 2.93 Å", "its top over the lowest pair, eV": {"r²SCAN": 4.9, "PBEsol": 4.63, "RPBE": 4.34, "optB86b-vdW": 4.42}}, "directions": "That barrier is for travel in all three dimensions.", "agreement": "r²SCAN, PBEsol, RPBE and optB86b-vdW put the migration barrier from 4.34 to 4.90 eV, a spread of 11% of r²SCAN's value."}, "rates": {"about": "Each is log₁₀ of a rate in s⁻¹, as ν exp(−E/kT) with that functional's energy. ν is 6.3 THz, the frequency in a sine-shaped well of the limiting hop's r²SCAN height, length and mass. That leaves out the entropy and the number of equivalent hops, which can add two or more decades, and an error of 0.1 eV is 0.75 decades at 400 °C.", "one pair's passages over the highest saddle": {"100 °C": {"r²SCAN": -53.3, "PBEsol": -49.8, "RPBE": -45.8, "optB86b-vdW": -46.9}, "400 °C": {"r²SCAN": -23.9, "PBEsol": -21.9, "RPBE": -19.7, "optB86b-vdW": -20.3}, "800 °C": {"r²SCAN": -10.2, "PBEsol": -9.0, "RPBE": -7.6, "optB86b-vdW": -8.0}}}, "the lowest form, in r²SCAN": {"form": "The guest is on a site of Al, 0.04 Å from its centre. Empty or shared site: Os (5.0 Å from the guest). An atom of Os (4.3 Å from the guest) stands on a site of Al.", "guest's nearest atoms' distances, Å": {"Os": [2.55, 2.56, 2.57, 2.58, 2.59, 2.59, 2.6, 2.63], "Al": [2.98, 2.98, 3.0, 3.02, 3.04, 3.04]}, "guest's Bader charge, e": 1.32, "guest's Bader volume, Å³": 8.4, "guest's moment, μB": 0.0, "relaxation volume, Å³": -0.7, "atoms around the guest (x y z from it, Å)": "Os 1.47 -1.47 1.49; Os 1.47 -1.47 -1.50; Os 1.45 1.52 1.48; Os -1.52 -1.47 1.48; Os 1.44 1.53 -1.51; Os -1.52 -1.47 -1.51; Os -1.52 1.51 1.48; Os -1.55 1.52 -1.48; Al 2.98 0.02 -0.02; Al -0.03 -2.98 -0.02; Al -0.03 0.01 3.00; Al -0.01 0.01 -3.02; Al -3.04 -0.01 -0.01; Al -0.03 3.04 -0.03"}, "the highest saddle, in r²SCAN": {"on a hop in which": "the guest moves 2.93 Å", "guest's nearest atoms' distances, Å": {"Os": [2.31, 2.32, 2.35, 2.37]}, "guest's Bader charge, e": 1.19, "guest's Bader volume, Å³": 10.0, "guest's moment, μB": 0.0, "relaxation volume, Å³": 0.5, "atoms around the guest (x y z from it, Å)": "Os 1.56 0.00 1.71; Os 1.47 0.00 -1.79; Os -1.79 0.00 1.52; Os -1.73 0.00 -1.62; Al 2.87 1.48 -0.08; Al 2.87 -1.48 -0.07; Al -0.19 1.50 2.99; Al -0.19 -1.50 2.99; Os 1.27 2.86 1.38; Os 1.27 -2.86 1.38; Os 1.26 2.87 -1.50; Os 1.26 -2.87 -1.50; Al -0.19 -1.50 -3.13; Al -0.19 1.50 -3.13"}, "path": {"about": "Energies here are r²SCAN's with the quicker settings, over form A, which is the lowest with the final ones. These hops can be repeated without end, and each round advances the guest by 2.12 Å along [1 1 0] on average.", "forms": {"A": {"energy, eV": 0.0, "form": "The guest is on a site of Al, 0.04 Å from its centre. Empty or shared site: Os (5.0 Å from the guest). An atom of Os (4.3 Å from the guest) stands on a site of Al."}, "B": {"energy, eV": 1.39, "form": "The guest is on a site of Al, 0.04 Å from its centre. Empty site: Al (4.2 Å from the guest)."}, "C": {"energy, eV": 1.34, "form": "The guest is on a site of Al, 0.03 Å from its centre. Empty site: Al (3.0 Å from the guest)."}}, "hops": [{"from": "A", "to": "B", "in which": "an atom of Os moves 2.19 Å", "top, eV": 2.13}, {"from": "B", "to": "C", "in which": "an atom of Al moves 3.05 Å", "top, eV": 4.07}, {"from": "C", "to": "C", "in which": "the guest moves 2.93 Å", "top, eV": 4.94}, {"from": "C", "to": "B", "in which": "an atom of Al moves 3.05 Å", "top, eV": 4.07}, {"from": "B", "to": "A", "in which": "an atom of Os moves 2.19 Å", "top, eV": 2.13}]}, "notes_on_the_results": {"doubts": ["With the quicker settings r²SCAN also found a structure 0.14 eV under the lowest pair, in which the defect has come apart or disordered the host. It isn't counted."]}, "run_times": ["r²SCAN relaxation of the perfect supercell, in our DFT code (108 atoms): 31 s on 16 vCPUs (AMD EPYC).", "r²SCAN single points at the full cutoff, on the fine mesh with a search for lower electronic states, and on the coarse mesh, in our DFT code, 6 runs (107 to 108 atoms): 37 to 50 s each on one H100.", "single points in PBEsol, RPBE, optB86b-vdW, in our DFT code, 4 runs (107 to 108 atoms): 11 to 30 s each on one H100.", "relaxations of a reference crystal or molecule in each functional, in our DFT code, 8 runs (1 to 2 atoms): 5 to 28 s each on 8 vCPUs (AMD EPYC, AMD EPYC 9755).", "a search for forms and paths with the learned potential PET-MAD-S 1.6, which only proposes structures (107 atoms): 1,352 s on 8 vCPUs (AMD EPYC).", "a stretch of the search for the lowest path, which is many r²SCAN relaxations and elastic bands, in our DFT code, 2 runs (107 atoms): 107 to 204 s each on one H100.", "a search for forms and paths with the learned potential PET-OMat-S 1.0, which only proposes structures (107 atoms): 666 s on 8 vCPUs (Intel Xeon).", "a search for single sites' forms with the learned potential PET-MAD-S 1.6, which only proposes structures, 2 runs (107 to 108 atoms): 66 to 162 s each on 4 vCPUs (AMD EPYC, Intel Xeon).", "r²SCAN relaxations of one site, in our DFT code, 2 runs (107 to 108 atoms): 82 to 102 s each on 8 vCPUs (AMD EPYC, AMD EPYC 9755)."]}